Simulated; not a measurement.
{"formula": "(NH4)2MgF4", "space_group": "P2_1/c", "property": "refractive index and optical absorption", "method": {"name": "r²SCAN+rVV10 by independent particles, moved to HSE06's gap, without excitons, local fields, phonons or spin–orbit coupling", "program": "dft", "known_error": "In our tests on 54 crystals with direct gaps over 1.2 eV, it missed the refractive index measured below the gap by 3% on average, while Abbe numbers were about a quarter too high, and absorption near the edge was often only half the measured."}, "notes": ["Local fields would lower the index and the absorption most for light polarised perpendicular to its layers. In our tests on four layered semiconductors, that index less the one within the layers was 0.2 to 0.6 too high, so a large birefringence may be half the real one, and a small one many times too small or of the wrong sign.", "The onsets rest on HSE06's gap, which is too narrow in such halides, and leave out excitons, which lower a real edge and so take back part of that error. In our tests on five, that gap lay from 1.5 eV under the measured edge of absorption to 0.3 above it.", "The remaining notes are on the crystal's structure and ground state.", "The gap in r²SCAN+rVV10 is typically 20 to 30% too narrow, by our tests."], "values": {"refractive_index_at_long_wavelengths": 1.43, "electronic_permittivity": 2.05, "refractive_index_at_589_nm": 1.44, "refractive_index_at_589_nm_by_polarisation": {"nearly perpendicular to the ab plane": 1.43, "along b": 1.44, "at 3° from a": 1.44}, "birefringence_at_long_wavelengths": 0.014, "birefringence_at_589_nm": 0.014, "abbe_number": 110, "onset_of_direct_absorption_at_1_per_μm_eV": 8.97, "onset_above_band_gap_eV": 0.34, "onset_of_direct_absorption_at_10_per_μm_eV": 9.51, "direct_absorption_at_589_nm_per_μm": 0, "efficiency_of_an_ideal_solar_cell_0.5_μm_thick_by_direct_absorption_percent": 0.0}, "structure": {"cell": {"a": 7.24, "b": 5.687, "c": 5.641, "beta": 108.67}, "sites": [["N", "4e", 0.3133, 0.5033, 0.1311], ["H", "4e", 0.2102, 0.0921, 0.6809], ["H", "4e", 0.288, 0.6809, 0.1446], ["H", "4e", 0.2977, 0.0291, 0.4461], ["H", "4e", 0.453, 0.0331, 0.7434], ["Mg", "2a", 0, 0, 0], ["F", "4e", 0.0154, 0.2335, 0.7397], ["F", "4e", 0.289, 0.5188, 0.6307]], "relaxed_in": "r²SCAN+rVV10", "starting_structure": "a calculated one from the Materials Project"}, "ground_state": {"method": "r²SCAN+rVV10", "program": "dft", "energy_above_hull_meV_per_atom": 0, "magnetic_order": "none"}, "notes_on_the_results": {"notes": ["Every transition is moved up by 1.57 eV, which makes the least direct gap 8.63 eV, as in HSE06. That is also its band gap.", "The transition across r²SCAN+rVV10's least direct gap, at Γ, is forbidden or nearly so: its Kane energy 2|p|²/m is under 0.01 eV. The first transition at that point whose mean Kane energy is 1 eV or more lies 0.32 eV higher.", "Direct absorption that is under 1 per μm, but can still matter in a thick piece, begins at the least direct gap of 8.63 eV.", "Some polarisation reaches 1 per μm at 8.94 eV, and at 9.02 eV all of them do, a spread of 0.09 eV. The first polarisation lies along c and the last nearly perpendicular to the bc plane, 85° apart.", "Up to 16 eV, the mean ε₂, smoothed, has a peak of 1.7 at 13.3 eV.", "The remaining notes are on the crystal's structure and ground state.", "The crystal's relaxation began in space group P2_1/c with 60 atoms in the primitive cell, and ended within 0.03 Å of a smaller cell in that group."]}, "run_times": {"this_property": ["HSE06 single point with band energies (30 atoms, 24 k-points, bands at 4 k-points): 17 s on 16 vCPUs (AMD EPYC).", "r²SCAN+rVV10 single point with independent-particle optics, 2 runs (30 atoms, 72 k-points): 10 s (1 k-point for the optics, 50 empty bands) and 94 s (69 empty bands) on 16 vCPUs (AMD EPYC).", "Together these used 32 vCPU-minutes."]}}